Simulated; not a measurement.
{"series": "Loss of an alkene from NEt2 in MH3(NEt2), in the gas", "what_changes": "the central atom, M", "about": "These values are gathered from the members' own records, and the series may have further members that aren't given here. A pair of members is compared in the methods that have both. The methods disagree on it if two put it in opposite orders, each by more than any stated margin, and it's otherwise too close to tell if one is within that margin. Signs are counted likewise. A percentage is null where the mean size is within the margin. Agreement between methods doesn't show that they're right.", "quantities": [{"quantity": "the reaction's enthalpy at 298 K, in kJ/mol", "methods_and_checks": ["Single points, in Gaussian bases, on PBE0-D3(BJ) structures, with shared vibrational and spin–orbit terms. CCSD(T) is in a triple-zeta basis, with MP2's correction to quadruple zeta. A member may never have been made. The check that follows covers only the members that are marked as within it. On 16 measured enthalpies of reductive elimination (of H2, CH4, SiH4 or a halogen, mostly from groups 13 and 14), ωB97M-V is off by a mean of 11 kJ/mol (3.7%), and passes the marks that were set beforehand."], "members": [{"member": "SiH3(NEt2)", "ωB97M-V": 72.0, "PBE0-D3(BJ)": 85.6, "r²SCAN-D4": 75.8, "ωB97M(2)": 74.0, "CCSD(T)": 69.0}, {"member": "GeH3(NEt2)", "ωB97M-V": 72.9, "PBE0-D3(BJ)": 85.4, "r²SCAN-D4": 76.5, "ωB97M(2)": 74.6, "CCSD(T)": 69.9}, {"member": "SnH3(NEt2)", "ωB97M-V": 74.6, "PBE0-D3(BJ)": 87.3, "r²SCAN-D4": 78.3, "ωB97M(2)": 76.2, "CCSD(T)": 71.6}], "agreement": {"margin": 4.0, "all methods": {"on_each_member's_sign": {"agree": 3, "disagree": 0}, "on_each_pair's_order": {"agree": 0, "disagree": 0, "too_close_to_tell": 3}}, "PBE0-D3(BJ) against ωB97M-V": {"on_each_member's_sign": {"agree": 3, "disagree": 0}, "on_each_pair's_order": {"agree": 0, "disagree": 0, "too_close_to_tell": 3}, "mean_difference": 12.9, "mean_absolute_difference_as_percent_of_the_mean_size": 17.7, "mean_absolute_difference_in_changes_between_members_as_percent_of_their_mean_size": null}, "r²SCAN-D4 against ωB97M-V": {"on_each_member's_sign": {"agree": 3, "disagree": 0}, "on_each_pair's_order": {"agree": 0, "disagree": 0, "too_close_to_tell": 3}, "mean_difference": 3.7, "mean_absolute_difference_as_percent_of_the_mean_size": 5.1, "mean_absolute_difference_in_changes_between_members_as_percent_of_their_mean_size": null}, "ωB97M(2) against ωB97M-V": {"on_each_member's_sign": {"agree": 3, "disagree": 0}, "on_each_pair's_order": {"agree": 0, "disagree": 0, "too_close_to_tell": 3}, "mean_difference": 1.77, "mean_absolute_difference_as_percent_of_the_mean_size": 2.4, "mean_absolute_difference_in_changes_between_members_as_percent_of_their_mean_size": null}, "CCSD(T) against ωB97M-V": {"on_each_member's_sign": {"agree": 3, "disagree": 0}, "on_each_pair's_order": {"agree": 0, "disagree": 0, "too_close_to_tell": 3}, "mean_difference": -3.0, "mean_absolute_difference_as_percent_of_the_mean_size": 4.1, "mean_absolute_difference_in_changes_between_members_as_percent_of_their_mean_size": null}}}, {"quantity": "the saddle point's enthalpy over the separate reactants at 298 K, in kJ/mol", "methods_and_checks": ["Single points, in Gaussian bases, on PBE0-D3(BJ) structures, with shared vibrational and spin–orbit terms. CCSD(T) is in a triple-zeta basis, with MP2's correction to quadruple zeta. A member may never have been made. The check that follows covers only the members that are marked as within it. A check on 9 measured activation energies (of β-hydride elimination from alkyls of B, Al and Ga, and of the decay of SiH4, Si2H6 and GeH4) missed its marks, as only 5 gave a saddle in PBE0. With ωB97M-V added for such saddles, 9 of the same cases give one, and ωB97M-V is off by a mean of 10 kJ/mol (6.3%), and most on Si2H6, whose saddle lies under its products. Its changes between like molecules are 83% off, and too few are clear for a verdict."], "members": [{"member": "SiH3(NEt2)", "ωB97M-V": 285.7, "PBE0-D3(BJ)": 280.2, "r²SCAN-D4": 273.3, "ωB97M(2)": 286.9, "CCSD(T)": 285.9}, {"member": "GeH3(NEt2)", "ωB97M-V": 267.2, "PBE0-D3(BJ)": 259.8, "r²SCAN-D4": 253.6, "ωB97M(2)": 267.9, "CCSD(T)": 266.5}, {"member": "SnH3(NEt2)", "ωB97M-V": 260.3, "PBE0-D3(BJ)": 250.6, "r²SCAN-D4": 244.0, "ωB97M(2)": 261.0, "CCSD(T)": 258.6}], "agreement": {"margin": 4.0, "all methods": {"on_each_member's_sign": {"agree": 3, "disagree": 0}, "on_each_pair's_order": {"agree": 3, "disagree": 0}}, "PBE0-D3(BJ) against ωB97M-V": {"on_each_member's_sign": {"agree": 3, "disagree": 0}, "on_each_pair's_order": {"agree": 3, "disagree": 0}, "mean_difference": -7.53, "mean_absolute_difference_as_percent_of_the_mean_size": 2.8, "mean_absolute_difference_in_changes_between_members_as_percent_of_their_mean_size": 16.5}, "r²SCAN-D4 against ωB97M-V": {"on_each_member's_sign": {"agree": 3, "disagree": 0}, "on_each_pair's_order": {"agree": 3, "disagree": 0}, "mean_difference": -14.1, "mean_absolute_difference_as_percent_of_the_mean_size": 5.2, "mean_absolute_difference_in_changes_between_members_as_percent_of_their_mean_size": 15.4}, "ωB97M(2) against ωB97M-V": {"on_each_member's_sign": {"agree": 3, "disagree": 0}, "on_each_pair's_order": {"agree": 3, "disagree": 0}, "mean_difference": 0.867, "mean_absolute_difference_as_percent_of_the_mean_size": 0.3, "mean_absolute_difference_in_changes_between_members_as_percent_of_their_mean_size": 2.0}, "CCSD(T) against ωB97M-V": {"on_each_member's_sign": {"agree": 3, "disagree": 0}, "on_each_pair's_order": {"agree": 3, "disagree": 0}, "mean_difference": -0.733, "mean_absolute_difference_as_percent_of_the_mean_size": 0.3, "mean_absolute_difference_in_changes_between_members_as_percent_of_their_mean_size": 7.5}}}]}